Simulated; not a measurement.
{"formula": "YIrGe", "space_group": "Pnma", "property": "plasma frequency and Fermi velocity", "method": {"name": "r²SCAN", "program": "The DFT code and BoltzTraP2 26.3.1", "known_error": "In our tests on 28 metals, its plasma frequencies missed the measured ones by 13% in the median and were mostly too high, most of all in the magnets Fe and FeSn, at 1.7 and 2.6 times the measured."}, "notes": ["BoltzTraP2 interpolated the bands from 168 irreducible k-points. The sums over the Fermi surface are at 300 K, without spin–orbit coupling. The plasma frequency is Drude's, unscreened. All electrons are taken to have one mean free path λ, which isn't calculated. Correlations that make electrons heavier are left out."], "values": {"plasma_frequency_eV": 2.66, "rms_fermi_velocity_1e5_m_per_s": 4.02, "resistivity_times_mean_free_path_1e-16_ohm_m2": 29.8, "lowest_plasma_frequency_eV": 2.11, "highest_plasma_frequency_eV": 2.92, "resistivity_times_mean_free_path_along_best_axis_1e-16_ohm_m2": 23.2, "resistivity_times_mean_free_path_along_worst_axis_1e-16_ohm_m2": 40.4}, "structure": {"cell": {"a": 6.872, "b": 4.289, "c": 7.6}, "sites": [["Y", "4c", 0.0049, 0.25, 0.1919], ["Ir", "4c", 0.1597, 0.25, 0.5648], ["Ge", "4c", 0.2936, 0.25, 0.89]], "relaxed_in": "r²SCAN", "starting_structure": "a calculated one from the Materials Project"}, "ground_state": {"method": "r²SCAN", "program": "dft", "energy_above_hull_meV_per_atom": 0, "magnetic_order": "none"}, "notes_on_the_results": {"notes": ["The plasma frequency is 2.92 eV along b, 2.87 along c and 2.11 along a, with a root mean square of 2.66.", "The resistivity times λ is 23.2 × 10⁻¹⁶ Ω m² along b, 30.5 along c and 40.4 along a, with a harmonic mean of 29.8."]}, "run_times": {"this_property": ["r²SCAN single point with band energies, 3 runs (12 atoms, 224 k-points): from 8 s (bands at 69 k-points) to 21 s (bands at 320 k-points) on 16 vCPUs (AMD EPYC), summing to 42 s.", "BoltzTraP2, band interpolation and Boltzmann transport, 2 runs (12 atoms, 6 bands): 2 s (168 irreducible k-points) and 3 s (69 irreducible k-points) on 4 vCPUs (AMD EPYC).", "Together these used 12 vCPU-minutes."]}}